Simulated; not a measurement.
{"formula": "LaAgIn5", "space_group": "P4/mmm", "property": "surface energy and work function", "of": {"face": "(1 0 0)", "termination": "half a plane of In, with LaAgIn2 at 2.43 Å beneath it as cut"}, "method": {"name": "r²SCAN on a slab", "program": "dft", "known_error": "In our r²SCAN tests, work functions were 0.2 eV too low on average and up to 0.7 (37 faces of 16 crystals), and five elements' mean surface energies within 21% of measurement; compounds' are untested."}, "notes": ["The surface stress is rough: in our test on one face of a metal, it went from 0.8 to 1.9 N/m with the mesh and the thickness.", "The cut leaves half of one plane on each side, and a face that ends in a whole plane can have very different values.", "The cut breaks 21.5 In–In (3.33 to 3.44 Å), 10.7 La–In (3.33 to 3.44 Å) and 5.4 Ag–In (2.88 Å) bonds per nm², for the two new faces together.", "The slab is bare and stoichiometric. A learned potential (PET-OMat) chose its cut and starting positions, from which r²SCAN relaxed it. A reconstruction may have been missed, and no other thickness was tried."], "values": {"surface_energy_J_per_m2": 0.68, "work_function_eV": 4.08, "tensile_surface_stress_averaged_over_directions_N_per_m": 1.1, "outer_atoms_move_out_from_slab_middle_A": {"In": {"least": -0.22, "greatest": 0.06}}}, "structure": {"cell": {"a": 4.863, "c": 7.653}, "sites": [["La", "1a", 0, 0, 0], ["Ag", "1b", 0, 0, 0.5], ["In", "1c", 0.5, 0.5, 0], ["In", "4i", 0, 0.5, 0.2979]], "relaxed_in": "r²SCAN", "starting_structure": "a calculated one from the Alexandria database", "slab": {"atoms": 42, "thickness_A": 14.6, "surface_cell": {"a": 4.86, "b": 15.31, "gamma": 90.0}}}, "ground_state": {"method": "r²SCAN", "program": "dft", "energy_above_hull_meV_per_atom": 11, "magnetic_order": "none"}, "notes_on_the_results": {"notes": ["Another cut of this face gives 0.67 J/m², as the mean of its two sides."]}, "run_times": {"this_property": ["The learned potential PET-OMat, first guess at the structure, which DFT may not use (7 atoms): 8 s on 4 vCPUs (AMD EPYC).", "The learned potential PET-OMat, screening and relaxations of candidate slabs, 3 runs (at most 112 atoms): from 31 s (1 face) to 3.1 min (13 faces) on 16 vCPUs (Intel Xeon), summing to 4.3 min.", "r²SCAN relaxation in a fixed cell, 5 runs (cell with vacuum): from 34 s (28 atoms, 36 k-points, 5 steps) to 87 s (42 atoms, 24 k-points, 5 steps) on 16 vCPUs, summing to 4.4 min.", "r²SCAN single point, 6 runs: from 10 s (14 atoms, 576 k-points) to 1.9 min (42 atoms, 48 k-points, cell with vacuum) on 16 vCPUs (AMD EPYC), summing to 4.5 min.", "r²SCAN single point, 4 runs: from 22 s (7 atoms, 1,296 k-points) to 74 s (7 atoms, 1,248 k-points) on 4 vCPUs (AMD EPYC), summing to 3.0 min.", "Together these used 3.7 vCPU-hours.", "These runs were for 5 cuts of its faces together."]}}